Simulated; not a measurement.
{"formula": "SnO2", "space_group": "P4_2/mnm", "property": "a dopant's or impurity's charge states, levels and formation energy", "of": {"defect": "Y on Sn's site"}, "series": ["Guests on Sn's site in SnO2 (P4_2/mnm)", "Y on Sn's site in different crystals"], "results": {"r²SCAN": {"method": {"name": "r²SCAN supercell at one k-point, searched from several starting structures in PBEsol, corrected for its size, and set against HSE06's band edges, with the energies of the states that are stable or nearly so from a larger supercell of 144 atoms", "program": "VASP 6.6.1 for the supercells and the alignment of the band edges, and our DFT code for the host's permittivities, gap in HSE06 and competing phases, with our own scripts for the search, the relaxations and the size correction", "known_error": "As it's run here, 23 levels of single acceptors were 0.20 eV from measured ones on average, or 48% of their mean depth, and mostly too deep. It gave no value for 1 more, which may be the harder ones. The tests of the method as it's run here weren't blind: the calculation, and our rules for which values count, were refined after results on those cases had been seen, though nothing was fitted to them. With earlier builds and no larger supercell, a blind test missed our pass mark on 15 acceptors, whose depths were 0.20 eV from measured ones on average (75% of the mean depth), and mostly too large. Localised holes have come out as much as 0.8 eV too deep, which for Zn in Ga₂O₃ was 108% of the measured depth. Formation energies were checked only for 8 interstitial 3d metals in Si, and were 0.43 eV (16%) from measured ones on average, and mostly too low.", "formation_energies": "They are VASP's, all raised by 0.01 eV, which is our DFT code's difference from it on single points at a charge of −1, each with its own elements. That is because VASP's PAW files here are lighter."}, "values": {"host_band_gap_in_HSE06_eV": 2.85, "stable_charges": [0, -1], "further_charges_may_be_stable": true, "transition_levels": [{"charges": "0/-1", "rests_on": "the carrier's orbital in the distorted cell without it, which avoids self-interaction", "above_valence_band_eV": 0.87, "below_conduction_band_eV": 1.98, "kind": "hole localised at the defect"}], "formation_energy_with_fermi_level_at_valence_band_top_eV": {"+1": -1.8, "0": -2.16, "-1": -1.29}, "formation_energy_with_fermi_level_in_mid_gap_eV": -2.71, "growth_for_these_energies": {"chemical_potentials_from_elements_at_0_K_eV": {"Y": 0.0, "Sn": 0.0}}, "unpaired_electrons": {"0": 1, "-1": 0}, "capture_of_a_carrier": {"charge_before": 0, "captures": "electron", "zero_phonon_line_eV": 1.98, "relaxation_energy_eV": 1.06, "mean_phonon_energy_meV": 50, "huang_rhys_factor": 21.2, "classical_barrier_to_nonradiative_capture_eV": 0.2, "emission_peak_if_radiative_eV": 0.92, "emission_width_at_300_K_eV": 0.63}}, "bader_charges": {"method": "Bader's partition of r²SCAN's density in our DFT code, on VASP's structures and spins, in units of e. They are usually much smaller than formal charges.", "by_the_cell's_charge": {"−1": {"guest": 2.27, "atom_that_it_replaces": 2.63, "nearest_neighbours": [{"element": "O", "count": 6, "mean_charge": -1.35, "in_the_perfect_crystal": -1.31}]}}}, "second_code": {"method": "Our DFT code repeated the stable states in r²SCAN as single points on VASP's structures and spins, with its own PAW files and its own energies of the elements. It then searched each for a lower electronic state, with the spin free and the atoms held. The structures, the band edges, any change in a larger supercell and any hydrogen-like estimate are taken from the first calculation, so those aren't checked. For a localised carrier only the closed shell at its structure was repeated, since its energy is taken from that.", "levels_above_valence_band": {"(0/−1)": {"VASP_eV": 0.87, "dft_eV": 0.84, "difference_as_percent_of_the_gap": -0.9}}, "formation_energy_from_the_elements_in_mid_gap": {"VASP_eV": -2.73, "dft_eV": -2.71, "difference_as_percent": 0.5}, "search_by_charge": {"−1": "It found no state more than 0.05 eV lower."}}}, "HSE06": {"method": {"name": "HSE06 supercell at one k-point, with the atoms relaxed from where r²SCAN left them after a search in PBEsol, and from its own state with a further hole, and corrected for its size, with r²SCAN's changes of energy in a larger supercell of 144 atoms", "program": "Our DFT code, after the semilocal runs in VASP 6.6.1, with our own scripts for the search, the relaxations and the size correction", "known_error": "As it's run here, 22 levels of single acceptors were 0.12 eV from measured ones on average, or 29% of their mean depth. It gave no value for 2 more, which may be the harder ones. The tests of the method as it's run here weren't blind: the calculation, and our rules for which values count, were refined after results on those cases had been seen, though nothing was fitted to them. It usually binds a localised hole less deeply than the study in r²SCAN does."}, "values": {"host_band_gap_eV": 2.86, "stable_charges": [1, 0, -1], "further_charges_may_be_stable": true, "transition_levels": [{"charges": "+1/0", "above_valence_band_eV": 0.23, "below_conduction_band_eV": 2.63}, {"charges": "0/-1", "above_valence_band_eV": 0.52, "below_conduction_band_eV": 2.34}], "capture_of_a_carrier": {"charge_before": 0, "captures": "electron", "zero_phonon_line_eV": 2.34, "relaxation_energy_eV": 1.3, "mean_phonon_energy_meV": 48, "huang_rhys_factor": 26.9, "classical_barrier_to_nonradiative_capture_eV": 0.21, "emission_peak_if_radiative_eV": 1.04, "emission_width_at_300_K_eV": 0.69}}}, "DD-RSH-CAM": {"method": {"name": "DD-RSH-CAM supercell at one k-point, with the atoms relaxed from where r²SCAN left them after a search in PBEsol, and from its own state with a further hole, and corrected for its size, with r²SCAN's changes of energy in a larger supercell of 144 atoms", "program": "Our DFT code, after the semilocal runs in VASP 6.6.1, with our own scripts for the search, the relaxations and the size correction", "known_error": "As it's run here, 20 levels of single acceptors were 0.53 eV from measured ones on average, or 122% of their mean depth, and mostly too deep. We count that as a miss. It gave no value for 4 more, which may be the harder ones. The tests of the method as it's run here weren't blind: the calculation, and our rules for which values count, were refined after results on those cases had been seen, though nothing was fitted to them. Localised holes have come out over 1 eV too deep, which for Li in MgO is over 150% of the measured depth."}, "values": {"host_band_gap_eV": 4.14, "stable_charges": [1, 0, -1], "further_charges_may_be_stable": true, "transition_levels": [{"charges": "+1/0", "above_valence_band_eV": 1.47, "below_conduction_band_eV": 2.67}, {"charges": "0/-1", "above_valence_band_eV": 1.77, "below_conduction_band_eV": 2.38}], "capture_of_a_carrier": {"charge_before": 0, "captures": "electron", "zero_phonon_line_eV": 2.38, "relaxation_energy_eV": 1.38, "mean_phonon_energy_meV": 48, "huang_rhys_factor": 28.9, "classical_barrier_to_nonradiative_capture_eV": 0.18, "emission_peak_if_radiative_eV": 0.99, "emission_width_at_300_K_eV": 0.71}}}}, "agreement": "The functionals r²SCAN, HSE06 and DD-RSH-CAM agree that this defect can turn negative (an acceptor level), but not on whether it can also turn positive (a donor level): in r²SCAN it is stable at a charge of 0 and −1; in HSE06 and DD-RSH-CAM at +1, 0 and −1. A level counts here however deep it is, and needn't dope the crystal. Further charges may be stable in each. Of the levels that can be compared, (+1/0) differs most: HSE06 and DD-RSH-CAM put it 8% and 36% of the way up their gaps, and differ by 28% of the gap. These results aren't independent: the hybrids start from r²SCAN's structures and spins, from each other's, or from their own with a further hole, and try no other charge, and r²SCAN takes HSE06's band edges. At a charge of +1 their spins differ, with a net moment of 0 μB in r²SCAN, 2 μB in HSE06 and 2 μB in DD-RSH-CAM.", "formation_energy_from_the_elements_in_mid_gap": {"about": "The guest comes from its element at 0 K, and any atom that it replaces returns to its own, so no compound limits their chemical potentials. The Fermi level is in the middle of HSE06's gap, and each method has its own lowest charge there. The elements have r²SCAN's structures and magnetic orders in each method, but for weak moments and moves worth under 0.05 eV, and any change that r²SCAN found in a larger supercell is added in each, unless the notes on HSE06 say otherwise. Unless it's noted otherwise, the r²SCAN and rev-vdW-DF2 values are VASP's, shifted by our DFT code's difference from it on single points in r²SCAN. The HSE06 value comes from the same code and supercells as its levels, with no dispersion forces. The rev-vdW-DF2 value comes from single points in VASP on r²SCAN's structures and spins, at each charge within 0.5 eV of the lowest in r²SCAN. HSE06's and rev-vdW-DF2's formation energies haven't been checked against measurements. HSE06's value rests on elemental Y, and a hybrid is poorly suited to a metal with partly filled d bands.", "r²SCAN": {"program": "VASP, shifted towards our DFT code", "charge": -1, "energy_eV": -2.71}, "HSE06": {"program": "our DFT code", "charge": -1, "energy_eV": -2.98, "by_charge_with_fermi_level_at_valence_band_top_eV": {"+1": -2.3, "0": -2.07, "−1": -1.55}}, "rev-vdW-DF2": {"program": "VASP, shifted towards our DFT code", "charge": -1, "energy_eV": -2.58}, "agreement": {"on_the_sign": "they agree", "spread_eV": 0.4, "spread_as_percent_of_the_mean_size": 15}}, "explaining_quantities": {"about": "These are for the first supercell, and the charges that came out stable, except those whose energy is only an estimate. Each functional relaxes from the last one's structure, and stops once it's predicted to gain under 8 meV more (16 in r²SCAN, after its first step), so distances may be a few hundredths of an Å off its own minimum, or still the last one's. One k-point can split bonds that should be equal, by as much as 6% for a soft centre in a narrow gap, and so a splitting of that size doesn't show a real distortion. A guest's move off its site may be false too. Orbitals are Kohn–Sham ones at the supercell's one k-point, which misses the band edges, and count from that functional's own valence-band top with no correction for the cell's charge, so they aren't transition levels. The nearest atoms needn't all be bonded.", "host_band_edges_on_r²SCAN's_structure_with_the_mean_potentials_aligned": {"r²SCAN": {"valence_band_top_eV": 0.0, "conduction_band_bottom_eV": 1.8}, "HSE06": {"valence_band_top_eV": -0.92, "conduction_band_bottom_eV": 1.93}}, "host_static_permittivity_in_r²SCAN_principal_values": [9.6, 12.0, 12.0], "r²SCAN": {"moments_and_shares": "within VASP's atomic spheres", "nearest_atoms_of_the_replaced_atom_Å": {"O": [2.06, 2.06, 2.07, 2.07, 2.07, 2.07]}, "by_charge": {"0": {"nearest_atoms_Å": {"O": [2.13, 2.17, 2.17, 2.18, 2.21, 2.38]}, "guest_off_its_site_Å": 0.15, "largest_move_of_a_host_atom_Å": 0.2, "percent_of_the_trapped_carrier_on_the_guest": 1}, "-1": {"nearest_atoms_Å": {"O": [2.18, 2.18, 2.21, 2.21, 2.21, 2.21]}, "guest_off_its_site_Å": 0.0, "largest_move_of_a_host_atom_Å": 0.15, "the_cell's_moment_μB": 0, "highest_filled_orbital": {"eV": -0.06, "percent_on_the_guest": 0}, "lowest_empty_orbital": {"eV": 2.98, "percent_on_the_guest": 0}}}}, "HSE06": {"moments_and_shares": "Hirshfeld's and Voronoi's, in our DFT code", "nearest_atoms_of_the_replaced_atom_Å": {"O": [2.06, 2.06, 2.06, 2.06, 2.06, 2.06]}, "by_charge": {"+1": {"nearest_atoms_Å": {"O": [2.11, 2.11, 2.17, 2.17, 2.38, 2.38]}, "guest_off_its_site_Å": 0.32, "largest_move_of_a_host_atom_Å": 0.23, "the_cell's_moment_μB": 2, "moment_on_the_guest_μB": 0.01, "highest_filled_orbital": {"eV": -0.17, "percent_on_the_guest": 0}, "lowest_empty_orbital": {"eV": 1.36, "percent_on_the_guest": 1}}, "0": {"nearest_atoms_Å": {"O": [2.12, 2.18, 2.18, 2.19, 2.22, 2.38]}, "guest_off_its_site_Å": 0.17, "largest_move_of_a_host_atom_Å": 0.21, "the_cell's_moment_μB": 1, "moment_on_the_guest_μB": 0.01, "highest_filled_orbital": {"eV": -0.13, "percent_on_the_guest": 0}, "lowest_empty_orbital": {"eV": 1.47, "percent_on_the_guest": 1}}, "-1": {"nearest_atoms_Å": {"O": [2.18, 2.18, 2.21, 2.21, 2.21, 2.21]}, "guest_off_its_site_Å": 0.0, "largest_move_of_a_host_atom_Å": 0.15, "the_cell's_moment_μB": 0, "highest_filled_orbital": {"eV": -0.09, "percent_on_the_guest": 0}, "lowest_empty_orbital": {"eV": 4.06, "percent_on_the_guest": 0}}}}, "DD-RSH-CAM": {"moments_and_shares": "Hirshfeld's and Voronoi's, in our DFT code", "nearest_atoms_of_the_replaced_atom_Å": {"O": [2.06, 2.06, 2.06, 2.06, 2.07, 2.07]}, "by_charge": {"+1": {"nearest_atoms_Å": {"O": [2.1, 2.11, 2.18, 2.18, 2.39, 2.39]}, "guest_off_its_site_Å": 0.33, "largest_move_of_a_host_atom_Å": 0.24, "the_cell's_moment_μB": 2, "moment_on_the_guest_μB": 0.01, "highest_filled_orbital": {"eV": -0.16, "percent_on_the_guest": 0}, "lowest_empty_orbital": {"eV": 3.72, "percent_on_the_guest": 1}}, "0": {"nearest_atoms_Å": {"O": [2.13, 2.19, 2.19, 2.19, 2.23, 2.38]}, "guest_off_its_site_Å": 0.17, "largest_move_of_a_host_atom_Å": 0.21, "the_cell's_moment_μB": 1, "moment_on_the_guest_μB": 0.01, "highest_filled_orbital": {"eV": -0.11, "percent_on_the_guest": 0}, "lowest_empty_orbital": {"eV": 3.74, "percent_on_the_guest": 1}}, "-1": {"nearest_atoms_Å": {"O": [2.2, 2.2, 2.22, 2.22, 2.22, 2.22]}, "guest_off_its_site_Å": 0.0, "largest_move_of_a_host_atom_Å": 0.16, "the_cell's_moment_μB": 0, "highest_filled_orbital": {"eV": -0.07, "percent_on_the_guest": 0}, "lowest_empty_orbital": {"eV": 5.41, "percent_on_the_guest": 0}}}}}, "structure": {"host": {"relaxed_in": "r²SCAN", "relaxed_by": "our DFT code", "cell": {"a": 4.759, "c": 3.201}, "sites": [["Sn", "2a", 0, 0, 0], ["O", "4f", 0.3059, 0.3059, 0]], "starting_structure": "a measured one from the Crystallography Open Database"}, "defect_in_r²SCAN": {"supercell_vectors_Å": [[9.519, 0.0, 0.0], [0.0, 9.519, 0.0], [0.0, 0.0, 9.603]], "the_16_nearest_atoms_from_the_guest_by_charge_Å": {"0": [["O", 0.89, -0.89, 1.72], ["O", 1.4, 1.65, -0.07], ["O", -1.65, -1.4, -0.07], ["O", 0.87, -0.87, -1.8], ["O", -1.05, 1.05, 1.64], ["O", -1.08, 1.08, -1.82], ["Sn", -0.11, 0.11, 3.15], ["Sn", -0.03, 0.03, -3.33], ["O", 1.33, -3.17, -0.05], ["O", 3.17, -1.34, -0.05], ["Sn", 2.3, -2.3, 1.57], ["Sn", 2.29, -2.29, -1.68], ["O", -1.54, 3.38, -0.07], ["O", -3.38, 1.54, -0.07], ["Sn", 2.29, 2.51, 1.55], ["Sn", -2.51, -2.29, 1.55]], "-1": [["O", 1.54, 1.54, 0.0], ["O", -1.54, -1.55, 0.0], ["O", -0.97, 0.97, 1.74], ["O", 0.97, -0.97, 1.74], ["O", 0.97, -0.97, -1.74], ["O", -0.97, 0.97, -1.74], ["Sn", 0.0, 0.0, 3.22], ["Sn", 0.0, 0.0, -3.22], ["O", -1.45, 3.29, 0.0], ["O", -3.29, 1.45, 0.0], ["O", 1.45, -3.3, 0.0], ["O", 3.3, -1.45, 0.0], ["Sn", -2.38, 2.38, 1.62], ["Sn", -2.38, 2.38, -1.62], ["Sn", 2.39, -2.39, 1.62], ["Sn", 2.39, -2.39, -1.62]]}}}, "notes": {"on all the methods": ["Charges from +1 to −1 were calculated, in a supercell of 72 atoms whose images lie 9.5 Å apart. There, at one mean-value k-point, away from Γ, VASP relaxed 29 defect structures with PBEsol, and then, with r²SCAN, the best at each charge that the defect held. A relaxation stops, often at its first step in the second functional, once it is predicted to gain under 4 meV more in the first or 8 meV in the second (16 after its first step), and that gain is counted. One that runs out of steps may have up to 50 meV left. The size correction (after Kumagai and Oba) uses a static permittivity of 9.6 to 12.0 by axis. Of the structures in PBEsol, 16 began from random distortions, at charges of +1 and −1, and twelve of these came to no usable end. Where PBEsol left other forms near the best there, the lowest few were relaxed in r²SCAN too. Last, one in PBEsol began from the best structure of a nearby charge. That stage found no clearly lower state that is counted.", "Only the nearest neighbours are listed, so longer bonds may be left out.", "Every value leaves out spin–orbit coupling, which in r²SCAN hardly changes the host's gap.", "The host was relaxed with its symmetry kept. On a coarser k-mesh that both codes took, VASP's gap with the supercell's PAW files differs from our DFT code's in HSE06 by −0.016 eV (−0.5%), and in DD-RSH-CAM by −0.038 eV (−0.9%).", "DD-RSH-CAM's share of exact exchange comes from the electronic permittivity in r²SCAN, and wasn't made self-consistent. Fitted to the screening in the random-phase approximation on r²SCAN's bands, its inverse range is 1.46 Å⁻¹.", "The search can still miss a lower structure. In 91 settled defects of a random sample, twelve further random starting structures at each charge that they held lowered the least energy at some Fermi level by over 0.1 eV in 11, in r²SCAN's first supercell. The median of those falls was 0.4 eV (17% of the gap), and the largest 1.9 eV. Counting unstable charges too, 27 of 424 states fell by over 0.1 eV. This record's values include no such further random structures.", "To scale any error here, 0.1 eV is 3.5% of this crystal's gap in HSE06. The tests and other runs of ours that the methods' notes cite mostly used earlier builds of the programs."], "on r²SCAN": ["Aligned by the mean electrostatic potential, HSE06's valence-band top lies 0.92 eV below r²SCAN's, and its conduction-band bottom 0.13 eV above r²SCAN's, whose gap is 1.80 eV with the supercell's settings. Unless it is said below, a deep level stays put while those edges move, so its depth changes by that edge's shift.", "With r²SCAN, VASP also relaxed the states that are stable or nearly so in a larger supercell, of 144 atoms whose images lie 13.5 Å apart, and corrected them likewise. That changed their energies by −0.04 eV at 0 with the hole trapped and 0.00 eV at −1. The results include those changes, while the structures and the relaxation that follows a capture are the first cell's. Any other charge takes the change of the nearest one that was repeated without a trapped carrier. Counting from the valence-band top, the first cell alone gave (0/−1) at 0.83 eV.", "At the level (0/−1) the hole is localised on a single O (one with 2 Sn and 1 Y neighbours). Its energy is taken from the orbital that it empties, in the distorted cell with that orbital filled, since r²SCAN would spread it out, and moves with the valence-band top from r²SCAN to HSE06. It isn't known whether the defect can turn positive, since no starting structure put a second hole into the first one's distortion.", "At a charge of −1, it has 6 O at 2.18 to 2.21 Å, where Sn had 6 O at 2.06 Å. At a charge of 0 the defect has the localised hole. 79% of its orbital is on one O. The O's 2 bonds to Sn, of 2.01 Å, lengthen by 0.10 Å, and its bond to Y, of 2.21 Å, lengthens by 0.16 Å.", "At a charge of +1 it or the atoms near it can rearrange, but the best such structure that was found misses being stable by 0.36 eV where it comes nearest: it has 6 O at 2.09 to 2.37 Å, where Sn had 6 O at 2.06 Å, and lies 0.4 Å off the site, and one O atom has moved 1.1 Å off its site, and two O have formed a bond of 1.51 Å.", "At a charge of 0 the defect can capture an electron from the conduction-band bottom, which frees 1.98 eV. The atoms then move, by 2.6 amu^½ Å in mass-weighted distance, and give 1.06 eV to phonons, so the emission peaks at 0.92 eV. Of that relaxation, 0.31 eV is the correction for the cell's size, mostly for the ions' polarisation beyond it. The motion and its forces are only those within the cell. By the forces that set off that motion, the phonons' mean energy is 50 meV, and so the Huang–Rhys factor is 21. That makes the band 0.54 eV wide at half its height in the cold, and 0.63 eV at 300 K. The two states' parabolas cross 0.20 eV up, which is the classical barrier to capture without light. Any error in HSE06's gap passes into these energies. Stiff modes rule the phonons' mean energy, so the Huang–Rhys factor is a lower bound. In our tests of an earlier version of this method in GaN, emission peaks were 0.15 to 0.9 eV too low, or 4 to 26% of its gap.", "By this method a hole also traps itself in the perfect crystal, by 0.19 eV, so no more than the rest of its depth binds it to the defect.", "Where Y has a partly filled d shell, its levels are less sure, since r²SCAN misplaces such a shell. HSE06 often makes so wide a gap too narrow, by a few tenths of an eV or, in the widest, by over 2 eV, so levels may lie further from one edge or both than is given, and one just inside the true gap may be missed. The edges' error also passes into the formation energies of charged states, and of those with a shallow or localised carrier.", "The formation energies count from the elements at 0 K, and not from a real growth, since a compound that limits that is held out so that predictions can be checked on it. So they don't tell how readily the defect forms, and may be below zero."], "on HSE06": ["Our DFT code then relaxed the perfect cell and four of the defect's structures in HSE06, on the same lattice. The perfect cell's atoms hardly moved. The valence-band top and the gap of 2.86 eV are HSE06's by our DFT code for the crystal's own cell, whose atoms were relaxed likewise, but on a k-mesh and with its symmetry kept. That widened the gap by 0.01 eV.", "At each structure's end our DFT code searched for a lower electronic state, with the net spin free. The atoms were held in that search, so it can miss a state that is lower only once they have moved. For the states that count it found none more than 0.03 eV lower.", "At a charge of +1 the defect was also relaxed from this hybrid's state at a charge of 0, with a further hole put on another O nearby, which gave the state that counts, whose gain on relaxing is from there. It takes the larger supercell's change at 0, whatever is said of its own charge.", "With r²SCAN, VASP also relaxed the states that are stable or nearly so in a larger supercell, of 144 atoms whose images lie 13.5 Å apart, and corrected them likewise. That changed their energies by −0.04 eV at 0 and 0.00 eV at −1. HSE06 wasn't run in that cell, and its energies at those charges are given the same changes. Any other charge takes the change of the nearest one that was repeated without a trapped carrier. Where its own hole is spread and not trapped, that state takes the change of the one without it.", "As the Fermi level rises through the gap, the defect's charge goes from +1 to 0, then −1. (+1/0) lies 0.23 eV above the valence-band top and 2.63 eV below the conduction-band bottom. (0/−1) lies 0.52 eV above the valence-band top and 2.34 eV below the conduction-band bottom.", "Counting from the valence-band top, the study from r²SCAN's energies, in HSE06's gap of 2.85 eV on r²SCAN's structure, has (0/−1) at 0.87 eV. That study's energy at a charge of 0 isn't plain r²SCAN's, whose self-interaction tends to spread a carrier. The trapped hole's energy is taken from its orbital, as calculated in the same structure without that carrier.", "At a charge of −1, it has 6 O at 2.18 to 2.21 Å, where Sn had 6 O at 2.06 Å. At a charge of 0, with one unpaired electron and 82% of the atoms' spin on one O, it has 6 O at 2.12 to 2.38 Å, where Sn had 6 O at 2.06 Å. At a charge of +1, with two unpaired electrons and 82% of the atoms' spin on two O, it has 6 O at 2.11 to 2.38 Å, where Sn had 6 O at 2.06 Å, and lies 0.3 Å off the site.", "The defect's own relaxation in HSE06 gained 0.88 eV at +1, 0.01 eV at 0 and 0.00 eV at −1. With self-interaction taken out, the study in r²SCAN traps a hole 0.87 eV from the valence-band top, at a charge of 0. Methods can differ by half an eV or more on such a carrier, even on one structure.", "At a charge of 0 the defect can capture an electron from the conduction-band bottom, which frees 2.34 eV. The atoms then move, by 3.0 amu^½ Å in mass-weighted distance, and give 1.30 eV to phonons, so the emission peaks at 1.04 eV. Of that relaxation, 0.31 eV is the correction for the cell's size, mostly for the ions' polarisation beyond it. The motion and its forces are only those within the cell. By the forces that set off that motion, the phonons' mean energy is 48 meV, and so the Huang–Rhys factor is 27. That makes the band 0.59 eV wide at half its height in the cold, and 0.69 eV at 300 K. The two states' parabolas cross 0.21 eV up, which is the classical barrier to capture without light. Any error in HSE06's gap passes into these energies. Stiff modes rule the phonons' mean energy, so the Huang–Rhys factor is a lower bound. This hybrid's light, as it's calculated here, wasn't checked against measurement.", "In the study in r²SCAN, the last hole at a charge of +1 is bound hardly more deeply, if at all, than one that traps itself in the perfect crystal, which gains 0.19 eV with its self-interaction avoided. So it may belong or pass to the host, and that charge may not be stable. HSE06 often makes so wide a gap too narrow, by a few tenths of an eV or, in the widest, by over 2 eV, so levels may lie further from one edge or both than is given, and one just inside the true gap may be missed.", "The search can miss holes that are trapped on separate anions, and the hybrid was given a further start for them only where its notes say so, on one choice of atoms. So a state with several holes may lie lower than any here, by some tenths of an eV or more, which would move or add levels on the valence band's side.", "A further hole began with its spin parallel to the others. "], "on DD-RSH-CAM": ["Our DFT code then relaxed the perfect cell and four of the defect's structures in DD-RSH-CAM, on the same lattice. The perfect cell's atoms moved by up to 0.01 Å, which gained 0.02 eV, and the defect's structures were given the same moves beforehand. The valence-band top and the gap of 4.14 eV are DD-RSH-CAM's by our DFT code for the crystal's own cell, whose atoms were relaxed likewise, but on a k-mesh and with its symmetry kept. That widened the gap by 0.02 eV. DD-RSH-CAM's share of exact exchange falls from 100% at short range to 24% at long range, which is the inverse of the crystal's electronic permittivity, and is half way between at 0.3 Å.", "At each structure's end our DFT code searched for a lower electronic state, with the net spin free. The atoms were held in that search, so it can miss a state that is lower only once they have moved. For the states that count it found none more than 0.03 eV lower.", "At a charge of +1 the defect was also relaxed from this hybrid's state at a charge of 0, with a further hole put on another O nearby, which gave the state that counts, whose gain on relaxing is from there. It takes the larger supercell's change at 0, whatever is said of its own charge.", "With r²SCAN, VASP also relaxed the states that are stable or nearly so in a larger supercell, of 144 atoms whose images lie 13.5 Å apart, and corrected them likewise. That changed their energies by −0.04 eV at 0 and 0.00 eV at −1. DD-RSH-CAM wasn't run in that cell, and its energies at those charges are given the same changes. Any other charge takes the change of the nearest one that was repeated without a trapped carrier. Where its own hole is spread and not trapped, that state takes the change of the one without it.", "As the Fermi level rises through the gap, the defect's charge goes from +1 to 0, then −1. (+1/0) lies 1.47 eV above the valence-band top and 2.67 eV below the conduction-band bottom. (0/−1) lies 1.77 eV above the valence-band top and 2.38 eV below the conduction-band bottom.", "Counting from the valence-band top, the study from r²SCAN's energies, in HSE06's gap of 2.9 eV, has (0/−1) at 0.87 eV. That puts (0/−1) 1.98 eV below HSE06's conduction-band bottom. That study's energy at a charge of 0 isn't plain r²SCAN's, whose self-interaction tends to spread a carrier. The trapped hole's energy is taken from its orbital, as calculated in the same structure without that carrier.", "At a charge of −1, it has 6 O at 2.21 Å, where Sn had 6 O at 2.06 Å. At a charge of 0, with one unpaired electron and 89% of the atoms' spin on one O, it has 6 O at 2.13 to 2.38 Å, where Sn had 6 O at 2.06 Å. At a charge of +1, with two unpaired electrons and 89% of the atoms' spin on two O, it has 6 O at 2.10 to 2.39 Å, where Sn had 6 O at 2.06 Å, and lies 0.3 Å off the site.", "The defect's own relaxation in DD-RSH-CAM gained 0.83 eV at +1, 0.05 eV at 0 and 0.01 eV at −1. With self-interaction taken out, the study in r²SCAN traps a hole 0.87 eV from the valence-band top, at a charge of 0. Methods can differ by half an eV or more on such a carrier, even on one structure.", "At a charge of 0 the defect can capture an electron from the conduction-band bottom, which frees 2.38 eV. The atoms then move, by 3.2 amu^½ Å in mass-weighted distance, and give 1.38 eV to phonons, so the emission peaks at 0.99 eV. Of that relaxation, 0.32 eV is the correction for the cell's size, mostly for the ions' polarisation beyond it. The motion and its forces are only those within the cell. By the forces that set off that motion, the phonons' mean energy is 48 meV, and so the Huang–Rhys factor is 29. That makes the band 0.61 eV wide at half its height in the cold, and 0.71 eV at 300 K. The two states' parabolas cross 0.18 eV up, which is the classical barrier to capture without light. Any error in DD-RSH-CAM's gap passes into these energies. Stiff modes rule the phonons' mean energy, so the Huang–Rhys factor is a lower bound. This hybrid's light, as it's calculated here, wasn't checked against measurement.", "In the study in r²SCAN, the last hole at a charge of +1 is bound hardly more deeply, if at all, than one that traps itself in the perfect crystal, which gains 0.19 eV with its self-interaction avoided. So it may belong or pass to the host, and that charge may not be stable. In our tests on oxides of Zn, Cd or main-group metals, DD-RSH-CAM's gap was usually wider than the measured one, in nine of them by 0.7 eV on average. So this gap may be too wide, and levels may lie nearer one edge or both than is given.", "The search can miss holes that are trapped on separate anions, and the hybrid was given a further start for them only where its notes say so, on one choice of atoms. So a state with several holes may lie lower than any here, by some tenths of an eV or more, which would move or add levels on the valence band's side.", "A further hole began with its spin parallel to the others. "]}, "run_times": ["HSE06 single point, with a search for lower states, in our DFT code (72 atoms): 282 s on 8 vCPUs (AMD EPYC).", "HSE06 relaxation, with a search for lower states, in our DFT code, 2 runs (72 atoms): 135 to 2,087 s each on 8 vCPUs (AMD EPYC, Intel Xeon).", "HSE06 band edges of the host in our DFT code (6 atoms): 7 s on 16 vCPUs (AMD EPYC).", "HSE06 relaxation of the host's own cell in our DFT code (6 atoms): 16 s on 8 vCPUs (AMD EPYC).", "HSE06 band edges of the host in our DFT code (6 atoms): 15 s on 8 vCPUs (AMD EPYC).", "HSE06 relaxation, with a search for lower states, in our DFT code, 3 runs (72 atoms): 13 to 18 s each on one H200.", "DD-RSH-CAM single point, with a search for lower states, in our DFT code (72 atoms): 334 s on 8 vCPUs (AMD EPYC).", "DD-RSH-CAM relaxation, with a search for lower states, in our DFT code, 2 runs (72 atoms): 217 to 2,851 s each on 8 vCPUs (AMD EPYC, Intel Xeon).", "DD-RSH-CAM band edges of the host in our DFT code (6 atoms): 11 s on 16 vCPUs (AMD EPYC).", "DD-RSH-CAM relaxation of the host's own cell in our DFT code (6 atoms): 16 s on 8 vCPUs (AMD EPYC).", "DD-RSH-CAM band edges of the host in our DFT code (6 atoms): 15 s on 8 vCPUs (AMD EPYC).", "DD-RSH-CAM relaxation, with a search for lower states, in our DFT code, 3 runs (72 atoms): 32 to 33 s each on one H200.", "HSE06 single point, with a search for lower states, in our DFT code (72 atoms): 9 s on one H200.", "DD-RSH-CAM single point, with a search for lower states, in our DFT code (72 atoms): 11 s on one H200.", "HSE06 single point of a reference in our DFT code, 2 runs (2 atoms): 22 to 32 s each on 8 vCPUs (AMD EPYC).", "r²SCAN single point, with a search for lower states, in our DFT code, 3 runs (72 atoms): 32 to 53 s each on 8 vCPUs (AMD EPYC, Intel Xeon).", "r²SCAN single point of a reference in our DFT code, 2 runs (2 atoms): 3 to 11 s each on 8 vCPUs (AMD EPYC, Intel Xeon)."]}